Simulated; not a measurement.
{"series": "A film of a tetragonal (P4mm) perovskite-type crystal (001), 16 cation planes thick, ending in BO₂ below and AO above, at the polar bulk's lattice, between Cr(001) electrodes", "what_changes": "the film", "about": "These values are gathered from the members' own records, and the series may have further members that aren't given here. A pair of members is compared in the methods that have both. The methods disagree on it if two put it in opposite orders, each by more than any stated margin, and it's otherwise too close to tell if one is within that margin. Signs are counted likewise. A percentage is null where the mean size is within the margin. Agreement between methods doesn't show that they're right.", "quantities": [{"quantity": "the electron barrier at the top electrode, with the polarisation pointing away from it, with HSE06's band edges, in eV", "methods_and_checks": ["Each is a shorted, periodic stack at 0 K, relaxed in r²SCAN+rVV10 in VASP from one domain, with interfaces that the learned potential PET-MAD proposed. The other methods are single points on that structure. The electrodes are strained onto the film, by amounts and in cells that can differ between members. An alloy is one ordered arrangement. A stack with an electrode of pure Fe, Co or Ni has collinear spin, and any other has no spin, even if it's magnetic. A barrier is the distance from the Fermi level to the film's band edge, extrapolated to its outermost cations along the straight line of the electrostatic potential at its middle's atoms, whose slope is the field. In a polar (001) fluorite that line is fitted with a tail from each face, which falls to 31% a plane, so its field is the one that the middle would have without the faces' distortions. The values with HSE06's edges are r²SCAN+rVV10's, moved by HSE06's shift of the edge in the film's bulk, so for one bulk their changes are r²SCAN+rVV10's own. These ideal interfaces miss our marks against measured ones, which are rough, oxidised and full of defects. Our 52 barriers with HSE06's edges are a mean of 0.6 eV (28%) off, counting three that we couldn't calculate as wholly wrong, and their changes between electrodes 0.47 eV (94%), with 71% of signs right. In GaN the Fermi level always came out too near the valence band, by up to 1.2 eV. In our own tests, HSE06 in the whole stack differed from its edges alone by a mean of 0.15 eV, and by up to 0.7 (25%). An electrode twice as thick moved two stacks' barriers by up to 0.07 eV (3%), and Quantum ESPRESSO matched VASP's PBEsol barriers to a mean of 0.01 eV (under 1%). Faces of nearly the same energy can have very different barriers, and the search can miss a lower one. Between HfO₂, Hf₀.₅Zr₀.₅O₂ and ZrO₂ on one electrode, beyond the usual shift between those films, 30% of the barriers differed by over 0.25 eV (14% of their mean), and the worst by 2.5 eV, which can reverse the change on switching. So such a difference may come from the face that was found, and not from the film or electrode."]}, {"quantity": "the electron barrier at the top electrode, with the polarisation pointing away from it, in eV", "methods_and_checks": ["Each is a shorted, periodic stack at 0 K, relaxed in r²SCAN+rVV10 in VASP from one domain, with interfaces that the learned potential PET-MAD proposed. The other methods are single points on that structure. The electrodes are strained onto the film, by amounts and in cells that can differ between members. An alloy is one ordered arrangement. A stack with an electrode of pure Fe, Co or Ni has collinear spin, and any other has no spin, even if it's magnetic. A barrier is the distance from the Fermi level to the film's band edge, extrapolated to its outermost cations along the straight line of the electrostatic potential at its middle's atoms, whose slope is the field. In a polar (001) fluorite that line is fitted with a tail from each face, which falls to 31% a plane, so its field is the one that the middle would have without the faces' distortions. These ideal interfaces miss our marks against measured ones, which are rough, oxidised and full of defects. Our 52 barriers with HSE06's edges are a mean of 0.6 eV (28%) off, counting three that we couldn't calculate as wholly wrong, and their changes between electrodes 0.47 eV (94%), with 71% of signs right. In GaN the Fermi level always came out too near the valence band, by up to 1.2 eV. In our own tests, HSE06 in the whole stack differed from its edges alone by a mean of 0.15 eV, and by up to 0.7 (25%). An electrode twice as thick moved two stacks' barriers by up to 0.07 eV (3%), and Quantum ESPRESSO matched VASP's PBEsol barriers to a mean of 0.01 eV (under 1%). Faces of nearly the same energy can have very different barriers, and the search can miss a lower one. Between HfO₂, Hf₀.₅Zr₀.₅O₂ and ZrO₂ on one electrode, beyond the usual shift between those films, 30% of the barriers differed by over 0.25 eV (14% of their mean), and the worst by 2.5 eV, which can reverse the change on switching. So such a difference may come from the face that was found, and not from the film or electrode."], "members": [{"member": "BaTiO₃", "note": "Its cell has 16 Å², with an electrode strained by up to 1%. Polarised upwards: Its polarisation reversed. It has doubts on the k-mesh and a barrier that electrons in the film probably pin. ", "r²SCAN+rVV10": -0.47, "PBEsol": -0.49, "LDA": -0.5, "RPBE": -0.47}, {"member": "PbTiO₃", "note": "Its cell has 15 Å², with an electrode strained by up to 3%. It has doubts on the k-mesh and spin. ", "PBEsol": -0.13}, {"member": "PbZr₀.₅Ti₀.₅O₃", "note": "Its cell has 32 Å², with an electrode strained by up to 0%. It has no rotation axis, so its faces can slide as they relax. It has doubts on the k-mesh, spin, a barrier that electrons in the film probably pin and a band edge that may pin a lower method. ", "r²SCAN+rVV10": 0.15, "PBEsol": 0.17, "RPBE": 0.15}]}, {"quantity": "the upward polarisation in the film's middle, as a share of the bulk's at the same strain, after relaxing from the upward state", "methods_and_checks": ["Each is a shorted, periodic stack at 0 K, relaxed in r²SCAN+rVV10 in VASP from one domain, with interfaces that the learned potential PET-MAD proposed. The other methods are single points on that structure. The electrodes are strained onto the film, by amounts and in cells that can differ between members. An alloy is one ordered arrangement. A stack with an electrode of pure Fe, Co or Ni has collinear spin, and any other has no spin, even if it's magnetic. The barriers' changes on switching also miss our mark. Eight are a mean of 0.7 eV (130%) from measured ones, which is worse than guessing no change. SrRuO₃'s screening length on BaTiO₃ is 2.1 and 3.4 times two measured ones. An electrode twice as thick moved two stacks' changes by 0.05 eV (14 and 10%). Faces of nearly the same energy can have very different barriers, and the search can miss a lower one. Between HfO₂, Hf₀.₅Zr₀.₅O₂ and ZrO₂ on one electrode, beyond the usual shift between those films, 30% of the barriers differed by over 0.25 eV (14% of their mean), and the worst by 2.5 eV, which can reverse the change on switching. So such a difference may come from the face that was found, and not from the film or electrode."], "members": [{"member": "BaTiO₃", "note": "Its cell has 16 Å², with an electrode strained by up to 1%. Polarised upwards: Its polarisation reversed. It has doubts on the k-mesh and a barrier that electrons in the film probably pin. ", "r²SCAN+rVV10": -1.07}, {"member": "PbTiO₃", "note": "Its cell has 15 Å², with an electrode strained by up to 3%. It has doubts on the k-mesh and spin. ", "r²SCAN+rVV10": 0.94}, {"member": "PbZr₀.₅Ti₀.₅O₃", "note": "Its cell has 32 Å², with an electrode strained by up to 0%. It has no rotation axis, so its faces can slide as they relax. It has doubts on the k-mesh, spin, a barrier that electrons in the film probably pin and a band edge that may pin a lower method. ", "r²SCAN+rVV10": 0.99}]}, {"quantity": "the downward polarisation in the film's middle, as a share of the bulk's at the same strain, after relaxing from the downward state", "methods_and_checks": ["Each is a shorted, periodic stack at 0 K, relaxed in r²SCAN+rVV10 in VASP from one domain, with interfaces that the learned potential PET-MAD proposed. The other methods are single points on that structure. The electrodes are strained onto the film, by amounts and in cells that can differ between members. An alloy is one ordered arrangement. A stack with an electrode of pure Fe, Co or Ni has collinear spin, and any other has no spin, even if it's magnetic. The barriers' changes on switching also miss our mark. Eight are a mean of 0.7 eV (130%) from measured ones, which is worse than guessing no change. SrRuO₃'s screening length on BaTiO₃ is 2.1 and 3.4 times two measured ones. An electrode twice as thick moved two stacks' changes by 0.05 eV (14 and 10%). Faces of nearly the same energy can have very different barriers, and the search can miss a lower one. Between HfO₂, Hf₀.₅Zr₀.₅O₂ and ZrO₂ on one electrode, beyond the usual shift between those films, 30% of the barriers differed by over 0.25 eV (14% of their mean), and the worst by 2.5 eV, which can reverse the change on switching. So such a difference may come from the face that was found, and not from the film or electrode."], "members": [{"member": "BaTiO₃", "note": "Its cell has 16 Å², with an electrode strained by up to 1%. Polarised upwards: Its polarisation reversed. It has doubts on the k-mesh and a barrier that electrons in the film probably pin. ", "r²SCAN+rVV10": 1.07}, {"member": "PbTiO₃", "note": "Its cell has 15 Å², with an electrode strained by up to 3%. It has doubts on the k-mesh and spin. ", "r²SCAN+rVV10": 0.97}, {"member": "PbZr₀.₅Ti₀.₅O₃", "note": "Its cell has 32 Å², with an electrode strained by up to 0%. It has no rotation axis, so its faces can slide as they relax. It has doubts on the k-mesh, spin, a barrier that electrons in the film probably pin and a band edge that may pin a lower method. ", "r²SCAN+rVV10": 0.99}]}, {"quantity": "the electron barrier at the top electrode, with the polarisation pointing towards it, with HSE06's band edges, in eV", "methods_and_checks": ["Each is a shorted, periodic stack at 0 K, relaxed in r²SCAN+rVV10 in VASP from one domain, with interfaces that the learned potential PET-MAD proposed. The other methods are single points on that structure. The electrodes are strained onto the film, by amounts and in cells that can differ between members. An alloy is one ordered arrangement. A stack with an electrode of pure Fe, Co or Ni has collinear spin, and any other has no spin, even if it's magnetic. A barrier is the distance from the Fermi level to the film's band edge, extrapolated to its outermost cations along the straight line of the electrostatic potential at its middle's atoms, whose slope is the field. In a polar (001) fluorite that line is fitted with a tail from each face, which falls to 31% a plane, so its field is the one that the middle would have without the faces' distortions. The values with HSE06's edges are r²SCAN+rVV10's, moved by HSE06's shift of the edge in the film's bulk, so for one bulk their changes are r²SCAN+rVV10's own. These ideal interfaces miss our marks against measured ones, which are rough, oxidised and full of defects. Our 52 barriers with HSE06's edges are a mean of 0.6 eV (28%) off, counting three that we couldn't calculate as wholly wrong, and their changes between electrodes 0.47 eV (94%), with 71% of signs right. In GaN the Fermi level always came out too near the valence band, by up to 1.2 eV. In our own tests, HSE06 in the whole stack differed from its edges alone by a mean of 0.15 eV, and by up to 0.7 (25%). An electrode twice as thick moved two stacks' barriers by up to 0.07 eV (3%), and Quantum ESPRESSO matched VASP's PBEsol barriers to a mean of 0.01 eV (under 1%). Faces of nearly the same energy can have very different barriers, and the search can miss a lower one. Between HfO₂, Hf₀.₅Zr₀.₅O₂ and ZrO₂ on one electrode, beyond the usual shift between those films, 30% of the barriers differed by over 0.25 eV (14% of their mean), and the worst by 2.5 eV, which can reverse the change on switching. So such a difference may come from the face that was found, and not from the film or electrode."], "members": [{"member": "PbTiO₃", "note": "Its cell has 15 Å², with an electrode strained by up to 3%. It has doubts on the k-mesh and spin. "}, {"member": "PbZr₀.₅Ti₀.₅O₃", "note": "Its cell has 32 Å², with an electrode strained by up to 0%. It has no rotation axis, so its faces can slide as they relax. It has doubts on the k-mesh, spin, a barrier that electrons in the film probably pin and a band edge that may pin a lower method. ", "HSE06's edges on r²SCAN+rVV10's line-up": 0.66}]}, {"quantity": "the electron barrier at the top electrode, with the polarisation pointing towards it, in eV", "methods_and_checks": ["Each is a shorted, periodic stack at 0 K, relaxed in r²SCAN+rVV10 in VASP from one domain, with interfaces that the learned potential PET-MAD proposed. The other methods are single points on that structure. The electrodes are strained onto the film, by amounts and in cells that can differ between members. An alloy is one ordered arrangement. A stack with an electrode of pure Fe, Co or Ni has collinear spin, and any other has no spin, even if it's magnetic. A barrier is the distance from the Fermi level to the film's band edge, extrapolated to its outermost cations along the straight line of the electrostatic potential at its middle's atoms, whose slope is the field. In a polar (001) fluorite that line is fitted with a tail from each face, which falls to 31% a plane, so its field is the one that the middle would have without the faces' distortions. These ideal interfaces miss our marks against measured ones, which are rough, oxidised and full of defects. Our 52 barriers with HSE06's edges are a mean of 0.6 eV (28%) off, counting three that we couldn't calculate as wholly wrong, and their changes between electrodes 0.47 eV (94%), with 71% of signs right. In GaN the Fermi level always came out too near the valence band, by up to 1.2 eV. In our own tests, HSE06 in the whole stack differed from its edges alone by a mean of 0.15 eV, and by up to 0.7 (25%). An electrode twice as thick moved two stacks' barriers by up to 0.07 eV (3%), and Quantum ESPRESSO matched VASP's PBEsol barriers to a mean of 0.01 eV (under 1%). Faces of nearly the same energy can have very different barriers, and the search can miss a lower one. Between HfO₂, Hf₀.₅Zr₀.₅O₂ and ZrO₂ on one electrode, beyond the usual shift between those films, 30% of the barriers differed by over 0.25 eV (14% of their mean), and the worst by 2.5 eV, which can reverse the change on switching. So such a difference may come from the face that was found, and not from the film or electrode."], "members": [{"member": "PbTiO₃", "note": "Its cell has 15 Å², with an electrode strained by up to 3%. It has doubts on the k-mesh and spin. ", "PBEsol": -0.13, "LDA": -0.13}, {"member": "PbZr₀.₅Ti₀.₅O₃", "note": "Its cell has 32 Å², with an electrode strained by up to 0%. It has no rotation axis, so its faces can slide as they relax. It has doubts on the k-mesh, spin, a barrier that electrons in the film probably pin and a band edge that may pin a lower method. ", "r²SCAN+rVV10": 0.36, "PBEsol": 0.25, "LDA": 0.2, "RPBE": 0.24}]}, {"quantity": "the top electrode's electron barrier with the polarisation pointing away from it, less that with it pointing towards it, in eV", "methods_and_checks": ["Each is a shorted, periodic stack at 0 K, relaxed in r²SCAN+rVV10 in VASP from one domain, with interfaces that the learned potential PET-MAD proposed. The other methods are single points on that structure. The electrodes are strained onto the film, by amounts and in cells that can differ between members. An alloy is one ordered arrangement. A stack with an electrode of pure Fe, Co or Ni has collinear spin, and any other has no spin, even if it's magnetic. A barrier is the distance from the Fermi level to the film's band edge, extrapolated to its outermost cations along the straight line of the electrostatic potential at its middle's atoms, whose slope is the field. In a polar (001) fluorite that line is fitted with a tail from each face, which falls to 31% a plane, so its field is the one that the middle would have without the faces' distortions. A cubic electrode on a perovskite starts from one registry in both polarities, and otherwise each polarity has its own lowest interfaces. A change in their bonding can outweigh the imperfect screening, and reverse the sign. The barriers' changes on switching also miss our mark. Eight are a mean of 0.7 eV (130%) from measured ones, which is worse than guessing no change. SrRuO₃'s screening length on BaTiO₃ is 2.1 and 3.4 times two measured ones. An electrode twice as thick moved two stacks' changes by 0.05 eV (14 and 10%). Faces of nearly the same energy can have very different barriers, and the search can miss a lower one. Between HfO₂, Hf₀.₅Zr₀.₅O₂ and ZrO₂ on one electrode, beyond the usual shift between those films, 30% of the barriers differed by over 0.25 eV (14% of their mean), and the worst by 2.5 eV, which can reverse the change on switching. So such a difference may come from the face that was found, and not from the film or electrode."], "members": [{"member": "PbTiO₃", "note": "Its cell has 15 Å², with an electrode strained by up to 3%. It has doubts on the k-mesh and spin. ", "PBEsol": 0.0, "LDA": 0.0}, {"member": "PbZr₀.₅Ti₀.₅O₃", "note": "Its cell has 32 Å², with an electrode strained by up to 0%. It has no rotation axis, so its faces can slide as they relax. It has doubts on the k-mesh, spin, a barrier that electrons in the film probably pin and a band edge that may pin a lower method. "}]}, {"quantity": "the top electrode's effective screening length, in Å", "methods_and_checks": ["Each is a shorted, periodic stack at 0 K, relaxed in r²SCAN+rVV10 in VASP from one domain, with interfaces that the learned potential PET-MAD proposed. The other methods are single points on that structure. The electrodes are strained onto the film, by amounts and in cells that can differ between members. An alloy is one ordered arrangement. A stack with an electrode of pure Fe, Co or Ni has collinear spin, and any other has no spin, even if it's magnetic. A barrier is the distance from the Fermi level to the film's band edge, extrapolated to its outermost cations along the straight line of the electrostatic potential at its middle's atoms, whose slope is the field. In a polar (001) fluorite that line is fitted with a tail from each face, which falls to 31% a plane, so its field is the one that the middle would have without the faces' distortions. The effective screening length is ε₀ times the barrier's change on switching, over the displacement field's. A cubic electrode on a perovskite starts from one registry in both polarities, and otherwise each polarity has its own lowest interfaces. A change in their bonding can outweigh the imperfect screening, and reverse the sign. The barriers' changes on switching also miss our mark. Eight are a mean of 0.7 eV (130%) from measured ones, which is worse than guessing no change. SrRuO₃'s screening length on BaTiO₃ is 2.1 and 3.4 times two measured ones. An electrode twice as thick moved two stacks' changes by 0.05 eV (14 and 10%). Faces of nearly the same energy can have very different barriers, and the search can miss a lower one. Between HfO₂, Hf₀.₅Zr₀.₅O₂ and ZrO₂ on one electrode, beyond the usual shift between those films, 30% of the barriers differed by over 0.25 eV (14% of their mean), and the worst by 2.5 eV, which can reverse the change on switching. So such a difference may come from the face that was found, and not from the film or electrode."], "members": [{"member": "PbTiO₃", "note": "Its cell has 15 Å², with an electrode strained by up to 3%. It has doubts on the k-mesh and spin. "}, {"member": "PbZr₀.₅Ti₀.₅O₃", "note": "Its cell has 32 Å², with an electrode strained by up to 0%. It has no rotation axis, so its faces can slide as they relax. It has doubts on the k-mesh, spin, a barrier that electrons in the film probably pin and a band edge that may pin a lower method. "}]}, {"quantity": "the built-in voltage, as the top's electron barrier less the bottom's at no displacement field, in V", "methods_and_checks": ["Each is a shorted, periodic stack at 0 K, relaxed in r²SCAN+rVV10 in VASP from one domain, with interfaces that the learned potential PET-MAD proposed. The other methods are single points on that structure. The electrodes are strained onto the film, by amounts and in cells that can differ between members. An alloy is one ordered arrangement. A stack with an electrode of pure Fe, Co or Ni has collinear spin, and any other has no spin, even if it's magnetic. A barrier is the distance from the Fermi level to the film's band edge, extrapolated to its outermost cations along the straight line of the electrostatic potential at its middle's atoms, whose slope is the field. In a polar (001) fluorite that line is fitted with a tail from each face, which falls to 31% a plane, so its field is the one that the middle would have without the faces' distortions. The four built-in voltages that we checked against measurements were a mean of 1.3 V (about 190%) off, and two had the wrong sign. Faces of nearly the same energy can have very different barriers, and the search can miss a lower one. Between HfO₂, Hf₀.₅Zr₀.₅O₂ and ZrO₂ on one electrode, beyond the usual shift between those films, 30% of the barriers differed by over 0.25 eV (14% of their mean), and the worst by 2.5 eV, which can reverse the change on switching. So such a difference may come from the face that was found, and not from the film or electrode."]}, {"quantity": "the energy polarised upwards less downwards, in J/m²", "methods_and_checks": ["Each is a shorted, periodic stack at 0 K, relaxed in r²SCAN+rVV10 in VASP from one domain, with interfaces that the learned potential PET-MAD proposed. The other methods are single points on that structure. The electrodes are strained onto the film, by amounts and in cells that can differ between members. An alloy is one ordered arrangement. A stack with an electrode of pure Fe, Co or Ni has collinear spin, and any other has no spin, even if it's magnetic. These energies have no measured values to be checked against. Faces of nearly the same energy can have very different barriers, and the search can miss a lower one. Between HfO₂, Hf₀.₅Zr₀.₅O₂ and ZrO₂ on one electrode, beyond the usual shift between those films, 30% of the barriers differed by over 0.25 eV (14% of their mean), and the worst by 2.5 eV, which can reverse the change on switching. So such a difference may come from the face that was found, and not from the film or electrode."], "members": [{"member": "PbTiO₃", "note": "Its cell has 15 Å², with an electrode strained by up to 3%. It has doubts on the k-mesh and spin. ", "r²SCAN+rVV10": 0.84, "PBEsol": 0.86, "LDA": 1.09}, {"member": "PbZr₀.₅Ti₀.₅O₃", "note": "Its cell has 32 Å², with an electrode strained by up to 0%. It has no rotation axis, so its faces can slide as they relax. It has doubts on the k-mesh, spin, a barrier that electrons in the film probably pin and a band edge that may pin a lower method. ", "r²SCAN+rVV10": 0.17, "PBEsol": 0.3, "LDA": 0.45, "RPBE": -0.11}]}]}